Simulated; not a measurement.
{"formula": "MgAu2(SO4)4", "space_group": "Fdd2", "property": "Mössbauer parameters", "of": {"nucleus": "197Au"}, "method": {"name": "r²SCAN", "program": "dft", "known_error": "Those of linear gold(I) were 11 to 38% too small, and those of square-planar gold(III) up to 1.9 mm/s off, most of all where the measured one is near zero."}, "notes": ["Spin–orbit coupling is left out, which can move the gradients at and beside Au. In our tests it moved some heavy elements' by next to nothing, and Bi's in Bi₂Se₃ by over half.", "Where the asymmetry is near 1, the signs and Vzz's axis say little.", "The remaining notes are on the crystal's structure and ground state.", "In our tests on compounds of Rh, Ir, Pd, Pt or Au with oxygen or a halogen, the gap in r²SCAN was typically 30 to 50% narrower than HSE06's, which may itself be too wide."], "structure": {"cell": {"a": 14.515, "b": 16.761, "c": 10.364}, "sites": [["Mg", "8a", 0, 0, 0.0002], ["Au", "16b", 0.0946, 0.1222, 0.5499], ["S", "16b", 0.0565, 0.1272, 0.2594], ["S", "16b", 0.1122, 0.3798, 0.0949], ["O", "16b", 0.0283, 0.3257, 0.0711], ["O", "16b", 0.0298, 0.3228, 0.7782], ["O", "16b", 0.0492, 0.074, 0.1505], ["O", "16b", 0.0626, 0.0756, 0.8713], ["O", "16b", 0.0665, 0.0732, 0.3767], ["O", "16b", 0.0939, 0.4414, 0.1867], ["O", "16b", 0.1215, 0.1741, 0.7176], ["O", "16b", 0.1191, 0.434, 0.5034]], "relaxed_in": "r²SCAN", "starting_structure": "a calculated one from the Materials Project"}, "values": {"sites": {"Au": {"isomer_shift_mm_per_s": null, "quadrupole_splitting_mm_per_s": -0.67, "Vzz_1e21_V_per_m2": -5.68, "asymmetry": 0.82, "Vzz_axis": "at 35° to its shortest bond (to O)"}}}, "ground_state": {"method": "r²SCAN", "program": "dft", "energy_above_hull_meV_per_atom": 0, "magnetic_order": "none"}, "notes_on_the_results": {"notes": ["The parameters are for atoms at rest. Velocities are for the γ ray of 77.3 keV. The splitting has the sign of eQVzz, for the ground level's tabulated quadrupole moment Q of +547 mb (Stone, IAEA, INDC(NDS)-0833, 2021).", "At Au the isomer shift comes out as −0.19 mm/s.", "By Löwdin's projections in the DFT code, Au's d orbitals hold 9.00 electrons, and dxy + dx²−y² − (dxz + dyz)/2 − dz² is +0.38, with z along the axis of Vzz. These counts move charge from anions to cations, so they compare only between sites with like neighbours, and to about 0.03 electron. A positive imbalance makes Vzz more positive, but uneven p orbitals, which aren't counted, often outweigh it.", "The isomer shift is against a source in Pt, from the density at the nucleus by a straight line that is fitted to the measured shifts of 12 sites. It misses those by nearly a fifth of their range, so the shift isn't given as a value."]}, "run_times": {"this_property": ["r²SCAN single point with electric field gradients (46 atoms, 75 k-points): 98 s on 4 vCPUs (Intel Xeon).", "r²SCAN single point (46 atoms, 75 k-points): 39 s on 16 vCPUs (AMD EPYC).", "Together these used 17 vCPU-minutes."]}}